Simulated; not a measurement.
{"formula": "Tl3Ni2CoF9", "space_group": "P-3m1", "property": "refractive index and optical absorption", "method": {"name": "r²SCAN+U by independent particles, moved to HSE06's gap, without excitons, local fields, phonons or spin–orbit coupling", "program": "dft", "known_error": "We have no test on magnets, and in our tests on 54 other crystals with direct gaps over 1.2 eV, it missed the refractive index measured below the gap by 3% on average."}, "notes": ["In a magnet one shift for all transitions is crude, and those within an ion's own shell, which colour many such crystals, are missing. If p, d or f levels of Tl form a band edge, spin–orbit coupling mixes them, which can brighten a weak or forbidden transition, though not one that parity forbids.", "Spin–orbit coupling, which is left out, narrows the band gap by an estimated 0.06 eV, and may move the onsets by as much.", "The onsets share the error of HSE06's gap. In our tests on 44 magnetic insulators of 3d metals, HSE06 missed the measured gap, mostly an edge of absorption, by 0.7 eV on average, and was usually too wide.", "The remaining notes are on the crystal's structure and ground state.", "In our tests on five chlorides and bromides, the gap in r²SCAN with a U was up to 1.5 eV too narrow. We have tested no fluoride, whose gap may be several eV too narrow.", "r²SCAN+U can choose the wrong magnetic order, or give one to a crystal that really has none."], "caution": "Some of these results are doubtful; see the notes after them.", "structure": {"cell": {"a": 5.805, "c": 7.102}, "sites": [["Tl", "1a", 0, 0, 0], ["Tl", "2d", "1/3", "2/3", 0.3325], ["Ni", "2d", "1/3", "2/3", 0.8344], ["Co", "1b", 0, 0, 0.5], ["F", "3e", 0.5, 0, 0], ["F", "6i", 0.1684, 0.8316, 0.6678]], "relaxed_in": "r²SCAN+U (U = 2.4 eV on Ni and 2.3 eV on Co)", "starting_structure": "a calculated one from the Alexandria database"}, "values": {"refractive_index_at_long_wavelengths": 1.83, "electronic_permittivity": 3.37, "refractive_index_at_589_nm": 1.87, "birefringence_at_long_wavelengths": 0.0, "birefringence_at_589_nm": 0.001, "abbe_number": 34, "onset_of_direct_absorption_at_1_per_μm_eV": 4.74, "onset_above_band_gap_eV": 0.21, "onset_of_direct_absorption_at_10_per_μm_eV": 4.95, "direct_absorption_at_589_nm_per_μm": 0, "efficiency_of_an_ideal_solar_cell_0.5_μm_thick_by_direct_absorption_percent": 0.0}, "ground_state": {"method": "r²SCAN+U", "program": "dft", "energy_above_hull_meV_per_atom": 0, "magnetic_order": "antiferromagnetic"}, "notes_on_the_results": {"notes": ["Those differ slightly, which adds to the error of any difference between the runs, and can by itself fail a check.", "Every transition is moved up by 0.88 eV, which makes the least direct gap 4.54 eV, as in HSE06. That is also its band gap.", "The transition across r²SCAN+U's least direct gap is forbidden or nearly so: its Kane energy 2|p|²/m is under 0.01 eV. The first transition at that point whose mean Kane energy is 1 eV or more lies 0.26 eV higher.", "The polarisations' onsets lie close together: their spread, from where one reaches 1 per μm to where all do, is 0.02 eV.", "Up to 12 eV, the mean ε₂, smoothed by 0.1 eV, has peaks of 0.63 at 5.0 eV, 4.6 at 6.9 eV, 3.6 at 8.2 eV and 6.2 at 9.3 eV."]}, "run_times": {"this_property": ["HSE06 single point with band energies (30 atoms, 36 k-points, bands at 3 k-points, spin-polarised): 5.4 min on 32 vCPUs (AMD EPYC).", "PBEsol+U single point (30 atoms, 9 k-points, spin-polarised): 8 s on 4 vCPUs (AMD EPYC).", "PBEsol+U search for the lowest filling of the orbitals (30 atoms, 9 k-points, spin-polarised, light settings): 2.4 min on 4 vCPUs (AMD EPYC).", "PBEsol+U single point, 5 runs (30 atoms, 9 k-points, spin-polarised): 6 to 8 s each on 4 vCPUs (AMD EPYC), summing to 35 s.", "HSE06 single point with band energies (30 atoms, 36 k-points, bands at 3 k-points, spin-polarised): 89 s on 32 vCPUs (AMD EPYC).", "r²SCAN+U single point with independent-particle optics (30 atoms, 144 k-points, 274 bands, k·p interpolation between the k-points, spin-polarised): 88 s on 16 vCPUs (AMD EPYC).", "r²SCAN+U single point with independent-particle optics (30 atoms, 144 k-points, 1 k-point for the optics, 82 empty bands, spin-polarised): 50 s on 16 vCPUs (Intel Xeon).", "Together these used 4.5 vCPU-hours."]}}